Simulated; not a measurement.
{"formula": "SmBiW2O9", "space_group": "Pnma", "property": "each d shell's own U and V, and the gap and moments with them", "method": {"name": "linear response for U and V, starting from the crystal as relaxed in r²SCAN", "program": "dft", "settings": {"element": "W"}, "run_in": "PBEsol+U+V", "as_run": ["The DFT code calculated U and V by linear response in PBEsol, without spin and with no atom moved, and repeated that until they were self-consistent."], "by_quantity": ["band gap: PBEsol with its own U and V"], "in_general": "U, the repulsion within a d shell, and V, that with the ligands' p shells, come from their occupations' response to shifted levels, self-consistently in PBEsol, on the ground state's structure and magnetic order. A U belongs to its functional and orbitals, here the 2+ ions'. Gaps missed measured ones by 0.7 eV on average. A 3d oxide's valence top can be falsely O p, as in LiCoO₂. The DFT code calculates the states, their responses and each U and V. Our own scripts take means, gaps and orbitals' shares from its outputs, and the middle of any V that it gives only as a range.", "caveats": ["U and V are calculated, but the orbitals on which they act were chosen here partly for giving gaps nearer to some measured ones, perhaps including this crystal's.", "Our PAW files hold the 4f electrons of Sm in the core, as those of a trivalent ion, so its 4f moments and levels are left out unless a method treats that shell by name."]}, "notes": ["The DFT code calculated U and V by linear response in PBEsol, without spin and with no atom moved, and repeated that until they were self-consistent."], "structure": {"cell": {"a": 32.444, "b": 5.67, "c": 4.005}, "sites": [["Sm", "4c", 0.167, 0.25, 0.2313], ["Bi", "4c", 0.0273, 0.25, 0.8032], ["W", "4c", 0.2938, 0.25, 0.2962], ["W", "4c", 0.422, 0.25, 0.7955], ["O", "4c", 0.24, 0.25, 0.2226], ["O", "4c", 0.2978, 0.25, 0.7402], ["O", "4c", 0.4277, 0.25, 0.2397], ["O", "8d", 0.0284, 0.5228, 0.2332], ["O", "8d", 0.1114, 0.5041, 0.2325], ["O", "8d", 0.1789, 0.0237, 0.7271]], "relaxed_in": "r²SCAN", "starting_structure": "a measured one from the Crystallography Open Database"}, "values": {"mean_U_by_linear_response_in_eV": 3.75, "mean_V_to_the_ligands_by_linear_response_in_eV": 0.98, "band_gap_by_PBEsol+U+V_in_eV": 3.25, "largest_moment_of_an_atom_by_PBEsol+U+V_in_μB": 0, "d_share_of_the_valence-band_top_by_PBEsol+U+V_in_%": 0}, "notes_on_the_results": {"notes": ["U: W1 3.54 and W2 3.96 eV. V: W–O 1.01 eV at 1.77 Å and 0.89 eV at 2.08 Å, with 0.84 to 1.14 eV at lengths between. The W–O bonds of 2.23 Å take the V of those of 1.79 Å, here and in the mean, since they join the same two atoms of the cell.", "Raising the d levels of one W atom drives electrons out of its shell at 0.412 per eV with the potential held, and at 0.167 once the other electrons have responded, on average over the W atoms. U is roughly the difference of those two rates' reciprocals.", "Occupations of the natural d orbitals, out of 1: W1, 3.62 electrons, 0.39 × 2, 0.37, 0.35, 0.32 of each spin; W2, 3.58 electrons, 0.39, 0.37, 0.35 × 2, 0.33 of each spin.", "Band gap: U and V give 3.25 eV, the same U alone gives 3.15 eV, and plain PBEsol gives 3.07 eV.", "Within 0.3 eV of the k-mesh's band edges, the valence band is 90% O p, and the conduction band 21% W d, 6% O p and 74% other orbitals. Here d is counted on the 2+ ions' orbitals, and the other orbitals are all the rest, such as s bands and the other cations' empty shells."]}, "run_times": {"this_calculation": ["PBEsol+U+V self-consistent Hubbard parameters by DFPT with ground states and bands (52 atoms, 6 k-points, 9-point q-mesh): 20 min on 60 vCPUs (AMD EPYC)."]}}